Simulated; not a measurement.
{"formula": "CuTeSeCl", "space_group": "P2_1/c", "property": "band gap", "method": {"name": "HSE06, without phonons or spin–orbit coupling, but for the values that name the coupling", "program": "dft", "known_error": "In our tests on 80 compounds of Cu or Ag, HSE06 missed the measured gap by 0.35 eV on average, and was usually too narrow."}, "notes": ["HSE06's band edges were sought on its k-mesh, at points where the ground state's bands lie at or near their edges, and where its own levels pointed to a narrower gap. So a place that symmetry doesn't fix is usually taken from those bands, and is only rough.", "The change that spin–orbit coupling makes to the gap is from HSE06 made self-consistent with it.", "Coordinates of k are in the reciprocal axes of the conventional cell."], "structure": {"cell": {"a": 7.953, "b": 4.825, "c": 11.711, "beta": 117.33}, "sites": [["Cu", "4e", 0.1786, 0.146, 0.2472], ["Te", "4e", 0.2751, -0.005, 0.6354], ["Se", "4e", 0.4192, 0.695, 0.8485], ["Cl", "4e", 0.0845, 0.1259, 0.8815]], "relaxed_in": "r²SCAN+rVV10", "starting_structure": "a calculated one from the Open Quantum Materials Database"}, "values": {"band_gap_eV": 1.75, "gap_type": "indirect", "valence_top_at": "near k = (0.11, 0.37, 0.09)", "conduction_bottom_at": "Γ", "least_direct_gap_eV": 1.88, "least_direct_gap_at": "near k = (0.43, 0, −0.45)", "band_gap_with_spin_orbit_eV": 1.7, "least_direct_gap_with_spin_orbit_eV": 1.85}, "ground_state": {"method": "r²SCAN+rVV10", "program": "dft", "energy_above_hull_meV_per_atom": 0, "band_gap_eV": 0.97, "band_gap_with_spin_orbit_eV": 0.93, "magnetic_order": "none"}, "run_times": {"this_property": ["HSE06 single point with band energies (16 atoms, 50 k-points, bands at 9 k-points): 64 s on 32 vCPUs (AMD EPYC).", "HSE06 single point with band energies (16 atoms, 12 k-points, bands at 3 k-points): 44 s on 16 vCPUs (AMD EPYC).", "HSE06+SOC single point with band energies (16 atoms, 12 k-points, bands at 3 k-points): 2.3 min on 32 vCPUs (AMD EPYC).", "Together these used 2.0 vCPU-hours."]}}